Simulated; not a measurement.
{"formula": "LiMo3O4(PO4)3", "space_group": "P-1", "property": "electric field gradients and quadrupole couplings", "method": {"name": "r²SCAN+U (U = 2.7 eV on Mo)", "program": "dft", "known_error": "In our tests on 74 crystals, none a known magnet or with a U, 83 quadrupole couplings lay typically 10% from the measured ones, but small ones can be far off, and in four salts with nearly degenerate d orbitals Fe's Mössbauer splittings were mostly 1.6 to 3 times too large."}, "notes": ["The gradients are for atoms at rest. Vzz is the tensor's principal value of largest size. A coupling is the size of eQVzz/h, for the isotope's tabulated quadrupole moment Q (Stone, IAEA, INDC(NDS)-0833, 2021). A site's number counts its element's sites in the structure's order.", "The gradients are those of the magnetic state, whose order, uneven filling of the orbitals or slight distortion can give a site a gradient or an asymmetry that the structure's symmetry forbids. Where it makes a site's atoms differ, the largest is given. An NQR line leaves out the hyperfine field of that order, which would split it.", "The remaining notes are on the crystal's structure and ground state.", "The gap in r²SCAN+U may be too narrow, but a U on Mo or W can also open a gap in a crystal that is really a metal.", "r²SCAN+U can choose the wrong magnetic order, or give one to a crystal that really has none.", "A U can give moments to a compound with one d electron that really has none, as it does the metal SrVO₃, and VO₂, whose ions really pair."], "caution": "The crystal's structure or ground state is in some doubt; see the notes after the results.", "values": {"sites": {"Li": {"Vzz_1e21_V_per_m2": 0.12, "asymmetry": 0.63, "Vzz_axis": "at 85° to its shortest bond (to O)", "isotope": "7Li", "quadrupole_coupling_size_MHz": 0.116, "highest_NQR_line_MHz": 0.062}, "Mo1": {"Vzz_1e21_V_per_m2": 13.9, "asymmetry": 0.02, "isotope": "95Mo", "quadrupole_coupling_size_MHz": 7.41, "highest_NQR_line_MHz": 2.22}, "Mo2": {"Vzz_1e21_V_per_m2": 5.38, "asymmetry": 0.48, "isotope": "95Mo", "quadrupole_coupling_size_MHz": 2.86, "highest_NQR_line_MHz": 0.825}, "Mo3": {"Vzz_1e21_V_per_m2": -11.1, "asymmetry": 0.45, "isotope": "95Mo", "quadrupole_coupling_size_MHz": 5.92, "highest_NQR_line_MHz": 1.71}, "P1": {"Vzz_1e21_V_per_m2": -1.14, "asymmetry": 0.26}, "P2": {"Vzz_1e21_V_per_m2": -1.08, "asymmetry": 0.52}, "P3": {"Vzz_1e21_V_per_m2": 1.61, "asymmetry": 0.76}, "O1": {"Vzz_1e21_V_per_m2": 9.34, "asymmetry": 0.65, "isotope": "17O", "quadrupole_coupling_size_MHz": 5.78, "highest_NQR_line_MHz": 1.62}, "O2": {"Vzz_1e21_V_per_m2": 10.6, "asymmetry": 0.41, "isotope": "17O", "quadrupole_coupling_size_MHz": 6.53, "highest_NQR_line_MHz": 1.9}, "O3": {"Vzz_1e21_V_per_m2": -2.49, "asymmetry": 0.32, "isotope": "17O", "quadrupole_coupling_size_MHz": 1.54, "highest_NQR_line_MHz": 0.454}, "O4": {"Vzz_1e21_V_per_m2": 11.2, "asymmetry": 0.21, "isotope": "17O", "quadrupole_coupling_size_MHz": 6.95, "highest_NQR_line_MHz": 2.07}, "O5": {"Vzz_1e21_V_per_m2": 10.3, "asymmetry": 0.06, "isotope": "17O", "quadrupole_coupling_size_MHz": 6.36, "highest_NQR_line_MHz": 1.91}, "O6": {"Vzz_1e21_V_per_m2": 10.3, "asymmetry": 0.35, "isotope": "17O", "quadrupole_coupling_size_MHz": 6.37, "highest_NQR_line_MHz": 1.87}, "O7": {"Vzz_1e21_V_per_m2": 9.76, "asymmetry": 0.29, "isotope": "17O", "quadrupole_coupling_size_MHz": 6.04, "highest_NQR_line_MHz": 1.78}, "O8": {"Vzz_1e21_V_per_m2": 10.1, "asymmetry": 0.42, "isotope": "17O", "quadrupole_coupling_size_MHz": 6.27, "highest_NQR_line_MHz": 1.82}, "O9": {"Vzz_1e21_V_per_m2": 9.11, "asymmetry": 0.26, "isotope": "17O", "quadrupole_coupling_size_MHz": 5.64, "highest_NQR_line_MHz": 1.67}, "O10": {"Vzz_1e21_V_per_m2": -5.19, "asymmetry": 0.34, "isotope": "17O", "quadrupole_coupling_size_MHz": 3.21, "highest_NQR_line_MHz": 0.943}, "O11": {"Vzz_1e21_V_per_m2": 10.4, "asymmetry": 0.2, "isotope": "17O", "quadrupole_coupling_size_MHz": 6.45, "highest_NQR_line_MHz": 1.92}, "O12": {"Vzz_1e21_V_per_m2": 10.4, "asymmetry": 0.18, "isotope": "17O", "quadrupole_coupling_size_MHz": 6.41, "highest_NQR_line_MHz": 1.91}, "O13": {"Vzz_1e21_V_per_m2": -5.82, "asymmetry": 0.52, "isotope": "17O", "quadrupole_coupling_size_MHz": 3.6, "highest_NQR_line_MHz": 1.03}, "O14": {"Vzz_1e21_V_per_m2": 10.4, "asymmetry": 0.32, "isotope": "17O", "quadrupole_coupling_size_MHz": 6.43, "highest_NQR_line_MHz": 1.89}, "O15": {"Vzz_1e21_V_per_m2": 5.29, "asymmetry": 0.63, "isotope": "17O", "quadrupole_coupling_size_MHz": 3.27, "highest_NQR_line_MHz": 0.921}, "O16": {"Vzz_1e21_V_per_m2": 10.2, "asymmetry": 0.44, "isotope": "17O", "quadrupole_coupling_size_MHz": 6.3, "highest_NQR_line_MHz": 1.82}}}, "structure": {"cell": {"a": 6.382, "b": 7.738, "c": 12.541, "alpha": 79.67, "beta": 77.46, "gamma": 81.34}, "sites": [["Li", "2i", 0.0844, 0.3423, 0.3224], ["Mo", "2i", 0.0923, 0.2597, 0.8376], ["Mo", "2i", 0.2949, 0.7899, 0.4702], ["Mo", "2i", 0.4627, 0.8068, 0.8463], ["P", "2i", 0.0587, 0.1539, 0.1112], ["P", "2i", 0.1901, 0.161, 0.5704], ["P", "2i", 0.446, 0.5131, 0.6871], ["O", "2i", 0.0264, 0.2453, 0.4956], ["O", "2i", 0.0682, 0.9558, 0.1107], ["O", "2i", 0.0968, 0.5671, 0.1721], ["O", "2i", 0.1133, 0.2145, 0.6845], ["O", "2i", 0.1245, 0.2512, 0.9945], ["O", "2i", 0.1661, 0.7676, 0.8328], ["O", "2i", 0.2141, 0.9593, 0.5851], ["O", "2i", 0.2168, 0.1881, 0.1816], ["O", "2i", 0.2676, 0.6005, 0.6245], ["O", "2i", 0.3034, 0.9574, 0.3656], ["O", "2i", 0.3525, 0.3893, 0.7909], ["O", "2i", 0.3628, 0.5845, 0.3843], ["O", "2i", 0.3748, 0.0293, 0.8437], ["O", "2i", 0.4003, 0.2356, 0.512], ["O", "2i", 0.4357, 0.7163, 0.9788], ["O", "2i", 0.449, 0.3457, 0.2727]], "relaxed_in": "r²SCAN+U (U = 2.7 eV on Mo)", "starting_structure": "a measured one from the Crystallography Open Database"}, "ground_state": {"method": "r²SCAN+U", "program": "dft", "energy_above_hull_meV_per_atom": 15, "magnetic_order": "ferrimagnetic"}, "notes_on_the_results": {"notes": ["The remaining notes are on the crystal's structure and ground state.", "Its opposed Mo moments are equal, as in an antiferromagnet, and it counts as ferrimagnetic only because no symmetry relates their sites.", "The electrons with a U may settle in several states, and this is the lowest that a search found in this cell."]}, "run_times": {"this_property": ["r²SCAN+U single point with electric field gradients (46 atoms, 90 k-points, spin-polarised): 2.5 min on 16 vCPUs (AMD EPYC)."]}}